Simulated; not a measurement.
{"film": "amorphous In–Ga oxide (In:Ga = 1:1)", "defect": "one H in an oxygen vacancy", "method": "Plane-wave PAW DFT in VASP 6.6.1, with the potentials In_d, Ga_d_GW, Zn, O and H, at 450 eV, in a periodic amorphous cell of about 72 metal atoms, made self-consistent at the one k-point (¼, ¼, ¼). Each run begins with a rough one in PBEsol, which in a charged cell gives a BRMIX warning, as it starts from neutral atoms. Every run is a single point at a structure that r²SCAN relaxed in our DFT code, in a cell that a learned potential had quenched. A defect's structure is a minimum from a search about one site. It needn't be the lowest there, nor its charge the stable one. The cell has one defect for about 100 O, and a uniform background cancels any charge. Its O are matched to the perfect film's by the least movement, which also names any vacant site, and a distance from the defect is from the nearest of that site and its H. r²SCAN and LAK are meta-GGAs, and HSE06 is a screened hybrid. A shift is a core electron's binding energy, as XPS sees it, less its element's mean in the perfect cell. An initial-state shift has no hole, and is that of the depth of r²SCAN's 1s level, for the metals too. A shift with the hole comes from the cost in total energy of taking an electron from one atom's O 1s, In 3d, Ga 2p or Zn 2p shell and out of the cell, while the valence electrons relax, without spin, and the atoms and the other core electrons are held. That cost less the 1s level's depth is set against its mean over eight O, or two atoms of that metal, drawn at random from the perfect cell, and the difference is added to the initial-state shift. A defect's cell is aligned with the perfect one on the levels of the half of the atoms that lie furthest from the defect. The atoms described are any hydroxyl's O, the nearest metal to any H on metal and, where electrons are trapped, the nearby metal or pair of metals whose spheres gain most s electrons in r²SCAN. Beside an H, those must also match the metals that hold the electrons in our DFT code. If that leaves no O or no metal, the most changed one is added, which is that within 4 Å whose 1s level the defect moves most, up or down. In, Ga and Zn count as bonded to O within 2.65, 2.35 and 2.5 Å, and to H within 2.45, 2.2 and 2.25, and H to O within 1.3.", "film's_making": "The film is modelled by 8 cubic, periodic and stoichiometric cells of 180 atoms, with no surface and no hydrogen of their own. A learned potential cooled each from a melt, at 10 K/ps from 1,900 to 700 K, at no pressure. r²SCAN relaxed the cells to zero pressure, though a cube keeps a shear stress of about 1 GPa, and aged them: it put a vacancy (neutral, and +2) or a proton at each O, or a hydride beside each metal atom, relaxed, undid that and relaxed again, and kept any form that was over 0.04 eV lower with no O–O or metal–metal bond. A wider search can still find lower ones. A sputtered or ALD film isn't made so, and its structure may differ.", "known_errors": "An initial-state shift can have the wrong sign beside a defect: in our first 450 or so defects, r²SCAN's hole added 0.4 to 1.0 eV at a hydroxyl, and took 0.3 to 1.0 eV from a metal with trapped electrons, 0.2 ± 0.1 from a hydride's metal and 0.1 ± 0.2 from an O beside a vacancy. Beside a charged defect that was alone, with no free carriers, the shifts would be roughly 0.2 eV higher for each positive charge and lower for each negative one, which can be 100% of them, and that isn't added. The few drawn atoms leave the zero of the shifts with a hole unsure by about 0.04 eV, or 8% of a shift of 0.5 eV. In five defects' cells, a cutoff of 600 eV or four k-points moved r²SCAN's shifts by at most 0.01 eV, or 2% of their mean size. Between gases, such shifts were within about 5% of those of PySCF with all electrons, though each metal had only two or three gases. No larger cell was tried, and no second code has repeated a film.", "lab_check": "Against hydroxyls' measured O 1s shifts in eight crystalline hydroxides and oxyhydroxides, r²SCAN's were 14% (0.16 eV) off on average, mostly too small, which passes our bar of 25%. LAK's and HSE06's were 12% off. In amorphous InGaZnO₄, ZnGa₂O₄ and ZnAl₂O₄, seven separations of O 1s from a metal's line, less the same in that metal's own oxide, were 92% (0.23 eV) off in r²SCAN, which misses that bar, though the sources themselves scatter by 0.1 to 0.3 eV. The shifts of metal–metal bonds in GaSe and InSe had the right sign and were 33% too small, but are too few for a test. No shift at a vacancy or a hydride was checked.", "series": "XPS shifts: single H atoms in oxygen vacancies in amorphous In–Ga oxide (In:Ga = 1:1)", "cell": {"name": "cell 3, site 111", "atoms_with_no_defect": "In36 Ga36 O108", "side_Å": 13.2, "film's_density_g/cm³": 6.02}, "charge": "+1", "hydrogen_is": "H on metal", "metals_about_the_vacant_site_in_the_perfect_film": "InGa2", "atoms_within_4_Å_of_the_defect_or_described_below,_by_their_numbers_in_this_cell,_xyz_in_Å": "the vacant site: 0.09 -0.24 -0.02; H 179: 0.00 0.00 0.00; Ga 54: 0.42 0.45 -1.50; In 13: -1.10 0.69 1.53; O 131: 2.17 -0.27 -1.49; O 113: -2.66 0.51 0.07; O 165: -1.41 -1.33 1.96; Ga 66: -0.81 -2.74 0.87; O 167: 1.03 2.17 -1.55; O 173: -0.78 -0.12 -2.76; O 94: 0.52 1.68 2.40; O 152: -1.26 2.70 0.44; O 79: -1.45 -2.88 -0.80; O 83: 0.82 -2.86 1.66; In 10: 0.88 3.08 0.33; O 164: 2.85 1.94 0.75; Ga 44: 3.42 0.91 -0.66; Ga 52: -2.80 2.25 -0.58; In 31: 2.60 -2.13 -2.22; Ga 39: -3.90 -0.75 -0.32", "about_this_form": ["The film doesn't go back once this defect is undone, so its changes include a lasting rearrangement."], "atoms": [{"line": "O 1s of atom 83", "is": "the most changed O within 4 Å", "neighbours_(and_how_many_O_each_metal_has)": "Ga at 1.81 Å (4 O), Ga at 1.86 Å (4 O), In at 2.15 Å (6 O)", "from_the_defect_Å": 3.2, "in_the_perfect_film": "Ga at 1.82 Å (4 O), Ga at 1.86 Å (5 O), In at 2.16 Å (6 O)", "moved_from_there_Å": 0.16, "initial-state_shift_in_r²SCAN_eV": 0.36, "of_which_the_change_from_the_perfect_film_eV": 0.56, "shift_with_the_hole_eV": {"r²SCAN": 0.57, "LAK": 0.59, "HSE06": 0.58}}, {"line": "Ga 2p of atom 54", "is": "the nearest metal to an H on metal", "neighbours": "O at 1.82, 1.83 and 1.90 Å; H at 1.62 Å; nearest metal Ga at 3.15 Å", "from_the_defect_Å": 1.62, "in_the_perfect_film": "O at 1.83, 1.84, 1.84 and 1.89 Å; nearest metal Ga at 3.15 Å", "moved_from_there_Å": 0.2, "initial-state_shift_in_r²SCAN_eV": 0.28, "of_which_the_change_from_the_perfect_film_eV": 0.26, "shift_with_the_hole_eV": {"r²SCAN": 0.14, "LAK": 0.13, "HSE06": 0.15}}], "other_atoms_within_4_Å": {"columns": "the atom (and its neighbours), its distance from the defect in Å, its initial-state shift in r²SCAN, and the change in that from the perfect film, in eV", "rows": ["In 13 (5 O and 1 H, was 6 O) 2.01 0.23 0.54", "O 131 (InGa2) 2.54 0.49 0.04", "O 113 (InGa2) 2.71 0.07 0.12", "O 165 (InGa2, was InGa3) 2.71 0.44 0.16", "Ga 66 (4 O) 2.80 0.33 0.09", "O 167 (In2Ga) 2.86 -0.43 -0.28", "O 173 (In2Ga) 2.87 0.15 0.11", "O 94 (In4, was In3) 2.98 -0.07 0.30", "O 152 (In3Ga) 3.01 0.46 -0.35", "O 79 (InGa2) 3.15 -0.02 -0.16", "In 10 (6 O, was 5 O) 3.22 0.05 -0.38", "O 164 (In3Ga) 3.53 -0.02 -0.21", "Ga 44 (4 O) 3.58 -0.02 -0.08", "Ga 52 (4 O) 3.64 0.09 -0.08", "In 31 (5 O) 3.83 0.20 -0.13", "Ga 39 (4 O) 3.98 -0.18 -0.22"]}, "initial-state_shifts_in_r²SCAN_of_the_cell's_107_O": {"mean_change_from_the_perfect_film_of_the_10_within_4_Å_eV": 0.03, "greatest_eV": {"here": 0.79, "at_the_same_sites_in_the_perfect_film": 0.81}, "number_over_+0.8_eV": {"here": 0, "at_the_same_sites_in_the_perfect_film": 1}}, "rough_addition_to_the_shifts_beside_the_defect_if_it_were_alone,_with_no_background_or_free_carriers,_as_a_point_charge_in_the_film's_calculated_static_permittivity_eV": 0.2, "mean_seconds_for_one_hole_on_16_vCPUs,_with_the_last_two_starting_from_r²SCAN's_orbitals": {"the start in PBEsol": 304, "r²SCAN": 405, "LAK": 597, "HSE06": 2796}, "run_times": ["r²SCAN ground state, with core levels and field gradients, in VASP, 2 runs (180 atoms): 501 to 630 s each on 16 vCPUs (Intel Xeon).", "single points with a core hole in r²SCAN, then LAK, then HSE06, in VASP, 2 runs (180 atoms): 3,931 to 4,277 s each on 16 vCPUs (AMD EPYC, Intel Xeon).", "LAK ground state, with core levels and field gradients, in VASP (180 atoms): 929 s on 16 vCPUs (AMD EPYC).", "HSE06 ground state, with core levels and field gradients, in VASP (180 atoms): 3,374 s on 16 vCPUs (AMD EPYC)."]}